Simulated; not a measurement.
{"formula": "Sc2Mn3Si5", "space_group": "Ibam", "property": "electric field gradients and quadrupole couplings", "method": {"name": "r²SCAN", "program": "dft", "known_error": "In our tests on 74 crystals, none a known magnet or with a U, 83 quadrupole couplings lay typically 10% from the measured ones, but small ones can be far off, and in four salts with nearly degenerate d orbitals Fe's Mössbauer splittings were mostly 1.6 to 3 times too large."}, "notes": ["The gradients are for atoms at rest. Vzz is the tensor's principal value of largest size. A coupling is the size of eQVzz/h, for the isotope's tabulated quadrupole moment Q (Stone, IAEA, INDC(NDS)-0833, 2021). A site's number counts its element's sites in the structure's order.", "The gradients are those of the magnetic state, whose order, uneven filling of the orbitals or slight distortion can give a site a gradient or an asymmetry that the structure's symmetry forbids. Where it makes a site's atoms differ, the largest is given. An NQR line leaves out the hyperfine field of that order, which would split it.", "The remaining notes are on the crystal's structure and ground state.", "r²SCAN can give a metal moments that are too large, or that the real one lacks, and can choose the wrong order."], "caution": "Some of these results are doubtful; see the notes after them.", "structure": {"cell": {"a": 9.185, "b": 11.914, "c": 5.211}, "sites": [["Sc", "8j", 0.234, 0.3568, 0], ["Mn", "4a", 0, 0, 0.25], ["Mn", "8j", 0.0794, 0.6483, 0], ["Si", "4b", 0.5, 0, 0.25], ["Si", "8g", 0, 0.2043, 0.25], ["Si", "8j", 0.1854, 0.0917, 0]], "relaxed_in": "r²SCAN", "starting_structure": "a guess, made by putting other elements into another crystal's structure, and relaxing or resizing it with learned potentials"}, "values": {"sites": {"Sc": {"Vzz_1e21_V_per_m2": 2.91, "asymmetry": 0.08, "Vzz_axis": "along b (towards a neighbouring Si)", "isotope": "45Sc", "quadrupole_coupling_size_MHz": 15.5, "highest_NQR_line_MHz": 3.32}, "Mn1": {"Vzz_1e21_V_per_m2": -2.36, "asymmetry": 0.72, "isotope": "55Mn", "quadrupole_coupling_size_MHz": 18.8, "highest_NQR_line_MHz": 5.21}, "Mn2": {"Vzz_1e21_V_per_m2": -2.35, "asymmetry": 0.33, "isotope": "55Mn", "quadrupole_coupling_size_MHz": 18.7, "highest_NQR_line_MHz": 5.51}, "Si1": {"Vzz_1e21_V_per_m2": -6.5, "asymmetry": 0.39}, "Si2": {"Vzz_1e21_V_per_m2": 4.02, "asymmetry": 0.85}, "Si3": {"Vzz_1e21_V_per_m2": -5.31, "asymmetry": 0.59}}}, "ground_state": {"method": "r²SCAN", "program": "dft", "energy_above_hull_meV_per_atom": 38, "magnetic_order": "ferrimagnetic"}, "notes_on_the_results": {"notes": ["Among the atoms of Sc, Vzz lies along 2 different directions.", "At Mn1, Mn2, Si1, Si2 and Si3, a coarser mesh of k-points may change the gradient by up to a quarter, or by 0.04 × 10²¹ V/m² where it is small.", "Where the asymmetry is near 1, Vzz's sign and axis say little."]}, "run_times": {"this_property": ["r²SCAN single point with electric field gradients, 2 runs (20 atoms, spin-polarised): 68 s (360 k-points) and 95 s (720 k-points) on 16 vCPUs (AMD EPYC)."]}}